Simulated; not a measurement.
{"formula": "CsRb2HfBr8", "space_group": "P2/m", "property": "optical response and colour of a metal", "method": {"name": "r²SCAN+rVV10", "program": "dft", "known_error": "In our tests on 21 metals, its reflectance near 633 nm missed the measured one by 4 percentage points in the median, but by 19 to 28 in copper, TiN and AuAl₂, and in an earlier test by 38 in VN."}, "notes": ["The spectrum is that of independent particles, without local fields or spin–orbit coupling. The free electrons' damping isn't calculated, but taken as 0.1 eV. The transitions between bands are smeared by 0.1 eV, and their lifetimes, which would smooth peaks and dips, are left out.", "A reflectance is a flat surface's at normal incidence, and the colour is that of its mirror reflection in daylight. They and ε are means over polarisations. The film is free-standing and has that mean ε, and the sunlight is AM1.5G. The sphere is far smaller than the wavelength, and a value for a range is a mean over photon energy. The dip is the lowest clear local minimum from 390 to 750 nm, and its place is only rough.", "The lowest plasmon is taken as the first energy at which ε₁ rises through zero with an ε₂ under 2, or under 5 if that zero is sharp. The strongest peak of energy loss can lie far higher."], "caution": "Some of these results are doubtful; see the notes after them.", "structure": {"cell": {"a": 6.045, "b": 7.334, "c": 9.695, "beta": 107.23}, "sites": [["Cs", "1a", 0, 0, 0], ["Rb", "2n", 0.3478, 0.5, 0.6841], ["Hf", "1c", 0, 0, 0.5], ["Br", "2m", 0.359, 0, 0.7318], ["Br", "2n", 0.2439, 0.5, 0.0008], ["Br", "4o", 0.1776, 0.2497, 0.3737]], "relaxed_in": "r²SCAN+rVV10", "starting_structure": "a calculated one from the Alexandria database"}, "values": {"unscreened_plasma_energy_of_free_electrons_eV": 1.99, "least_unscreened_plasma_energy_over_polarisations_eV": 0.01, "polarisation_of_plasmon_and_onset": "in the direction in which the crystal conducts best", "lowest_plasmon_eV": 1.82, "interband_onset_eV": 3.68, "width_of_clear_window_above_plasmon_eV": 1.86, "reflectance_percent": {"450 nm": 9, "550 nm": 7, "633 nm": 8, "650 nm": 9}, "permittivity_at_633_nm": {"ε1": 2.7, "ε2": 0.07}, "dip_in_reflectance": {"wavelength_nm": 590, "reflectance_percent": 7}, "interband_ε2": {"0.5 eV": 0.0, "0.75 eV": 0.0, "1 eV": 0.0, "1.25 eV": 0.0, "1.5 eV": 0.01, "2 eV": 0.01, "3 eV": 0.01, "5 eV": 1.8}, "colour_CIELAB": {"L*": 33, "a*": 3, "b*": -6, "C*": 6}, "sunlight_absorbed_by_an_opaque_piece_percent": 77, "daylight_through_a_10_nm_film_percent": 98, "width_of_hyperbolic_range_eV": 1.46, "absorption_of_a_small_sphere_in_water_um2_per_um3": {"400 to 700 nm": 0.45, "700 to 1350 nm": 14}, "mean_interband_ε2_from_800_to_2500_nm": 0.0}, "ground_state": {"method": "r²SCAN+rVV10", "program": "dft", "energy_above_hull_meV_per_atom": 44, "magnetic_order": "none"}, "notes_on_the_results": {"notes": ["The free electrons' plasma energy is 1.99 eV (3.4 along a, 0.0 along b and 0.0 perpendicular to the ab plane). The plasmon is given for light polarised in the direction in which the crystal conducts best. With the transitions between bands, the lowest plasmon lies at 1.82 eV, where that polarisation's ε₁ rises through zero and ε₂, with the free electrons' part, is 0.21.", "Up to 8 eV, the mean ε₂ of the transitions between bands has a local peak of 3.1 at 4.1 eV. For light polarised in the direction in which the crystal conducts best, the ε₂ of the transitions between bands first reaches 1 at 3.68 eV. It stays under 1 from the plasmon up to 3.68 eV, which is a clear window of 1.86 eV.", "At 633 nm, depending on the polarisation, the reflectance runs from 3 to 10%, a contrast of 8 points by the unrounded values.", "Between 0.5 and 5 eV, a small sphere of it in water absorbs with its most prominent peak at 1.30 eV, where its cross-section for each volume is 86 μm² per μm³ and ε is −3.5 + 0.54i for the polarisation that absorbs most. The sphere's plasmon needs ε₁ near −3.5 and a small ε₂.", "From 0.3 eV, the lowest energy that is looked at, to 1.76 eV the crystal is hyperbolic: ε₁ is negative for one polarisation and positive for another, and in both larger in size than ε₂. The loss matters least at 1.06 eV, where ε is −7.0 + 0.99i along a and 3.6 + 0.00i perpendicular to the ab plane. Its upper end is set by the negative ε₁, and just beyond it ε is −0.21 + 0.23i along a.", "Its free electrons move almost only along one direction. Such a metal often opens a gap by a Peierls distortion, which needs a larger cell or less symmetry than the relaxation allows.", "The remaining notes are on the crystal's structure and ground state.", "The ground state's Fermi level lies about 1.1 eV below a gap of about 1.2 eV, with 1 hole between them for every 12 atoms.", "In our runs, under 1% of the halogen-rich crystals that began from a measured structure were metals without moments. So the real crystal may distort, split its valences or take moments, and have a gap, though HSE06 seldom opened one in such a metal's own structure."]}, "run_times": {"this_property": ["r²SCAN+rVV10 single point with independent-particle optics (12 atoms, 144 k-points, 72-point k-mesh for the optics, 169 bands, k·p interpolation between the k-points): 47 s on 16 vCPUs (Intel Xeon)."]}}